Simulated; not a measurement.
{"formula": "Mg2SbN3", "space_group": "Cmc2_1", "property": "point defect", "of": {"defect": "N on Sb's site"}, "method": {"name": "r²SCAN supercell at one k-point, searched from several starting structures in PBEsol, corrected for its size, and set against HSE06's band edges", "program": "VASP 6.6.1, with our DFT code for the band edges and the permittivity, and pydefect 0.10.1 for the correction", "known_error": "This sort of defect wasn't checked systematically, but donors' levels deeper than 0.1 eV were 0.4 eV from measured ones on average, and anion vacancies' 0.6 eV, and localised holes were up to 0.8 eV too deep; formation energies were 0.5 eV off for Schottky and Frenkel pairs, nearly all in halides, and a like calculation of neutral oxygen vacancies was 0.8 eV off."}, "notes": ["Charges from +2 to −2 were calculated, in a supercell of 72 atoms whose images lie 10.3 Å apart. There, at one mean-value k-point, away from Γ, VASP relaxed 19 defect structures with PBEsol, and then, with r²SCAN, the best at each charge that the defect held. A relaxation stops, often at its first step in the second functional, once it is predicted to gain under 4 meV more in the first or 8 meV in the second, and that gain is counted. One that runs out of steps may have up to 50 meV left. The size correction (after Kumagai and Oba) uses a static permittivity of 8.1 to 10.4 by axis.", "The remaining notes are on the crystal's structure and ground state.", "The gap in r²SCAN is typically 20 to 30% too narrow, by our tests."], "caution": "Some of these results are doubtful; see the notes after them.", "values": {"host_band_gap_eV": 2.7, "stable_charges": [1, 0, -2], "transition_levels": [{"charges": "+1/0", "above_valence_band_eV": 1.07, "below_conduction_band_eV": 1.64, "kind": "hole localised at the defect"}, {"charges": "0/-2", "above_valence_band_eV": 2.68, "below_conduction_band_eV": 0.02}], "formation_energy_with_fermi_level_at_valence_band_top_eV": {"+1": 3.52, "0": 4.58, "-1": 7.54, "-2": 9.94}, "formation_energy_with_fermi_level_in_mid_gap_eV": 4.58, "growth_for_these_energies": {"chemical_potentials_from_elements_at_0_K_eV": {"N": -0.07, "Sb": 0.0}, "in_equilibrium_with": ["elemental Sb", "solid Mg₃N₂ from the Materials Project"]}, "unpaired_electrons": {"+1": 1, "0": 0, "-2": 0}, "capture_of_a_carrier": {"charge_before": 1, "captures": "electron", "zero_phonon_line_eV": 1.63, "relaxation_energy_eV": 0.7, "mean_phonon_energy_meV": 78, "huang_rhys_factor": 9.0, "classical_barrier_to_nonradiative_capture_eV": 0.31, "emission_peak_if_radiative_eV": 0.93, "emission_width_at_300_K_eV": 0.58}}, "structure": {"cell": {"a": 10.257, "b": 5.897, "c": 5.357}, "sites": [["Mg", "8b", 0.1703, 0.1622, 0], ["Sb", "4a", 0, 0.3244, 0.4942], ["N", "4a", 0, 0.347, 0.8752], ["N", "8b", 0.1606, 0.1745, 0.3893]], "relaxed_in": "r²SCAN", "starting_structure": "a calculated one from the Materials Project"}, "ground_state": {"method": "r²SCAN", "program": "our DFT code", "energy_above_hull_meV_per_atom": 0, "magnetic_order": "none"}, "notes_on_the_results": {"notes": ["Aligned by the mean electrostatic potential, HSE06's valence-band top lies 0.56 eV below r²SCAN's, and its conduction-band bottom 0.16 eV above r²SCAN's, whose gap is 1.99 eV with the supercell's settings. These values leave out spin–orbit coupling, which hardly changes the ground state's gap. Unless it is said below, a deep level stays put while those edges move, so its depth changes by that edge's shift.", "At the level (+1/0) the hole is localised on and around one N (one with 2 Mg neighbours). Its energy is taken from the orbital that it empties, in the distorted cell with that orbital filled, since r²SCAN would spread it out, and moves with the valence-band top from r²SCAN to HSE06. The level (0/−2) takes more than one electron at once (negative U), and there the charge −1 lies 0.28 eV higher.", "At a charge of 0, it has 3 N at 1.32 to 1.54 Å, where Sb had 4 N at 1.95 to 2.05 Å (of which 1 N is now 3.34 Å away), and lies 0.5 Å off the site, and one N atom has moved 0.8 Å away from the defect's site. At a charge of −2, it has 2 N at 1.35 Å, where Sb had 4 N at 1.95 to 2.05 Å (of which 2 N are now 3.20 to 3.31 Å away), and lies 1.1 Å off the site, and one N atom has moved 0.7 Å away from the defect's site. At a charge of +1 the defect has the localised hole. 37% of its orbital is on one N, with 53% in all on two more N nearby. The first N's 2 bonds to Mg, of 2.23 Å, lengthen by between 0.14 and 0.16 Å.", "By these energies the crystal can't form from N₂ at 1000 K and 1 bar (−1.03 eV for N), so the growth that needs the least of that gas is taken, whether or not it is the best.", "At a charge of +1 the defect can capture an electron from the conduction-band bottom, which frees 1.63 eV. The atoms then move, by 1.5 amu^½ Å in mass-weighted distance, and give 0.70 eV to phonons, so the emission peaks at 0.93 eV. Of that relaxation, 0.19 eV is the correction for the cell's size, mostly for the ions' polarisation beyond it. The motion and its forces are only those within the cell. By the forces that set off that motion, the phonons' mean energy is 78 meV, and so the Huang–Rhys factor is 9.0. That makes the band 0.55 eV wide at half its height in the cold, and 0.58 eV at 300 K. The two states' parabolas cross 0.31 eV up, which is the classical barrier to capture without light. Any error in HSE06's gap passes into these energies. Stiff modes rule the phonons' mean energy, so the Huang–Rhys factor is a lower bound. In our tests in GaN, this method's emission peaks were 0.15 to 0.9 eV too low.", "That near the conduction-band bottom, and at so high a charge, (0/−2) may not lie in the gap at all, given the error of the correction for the cell's size.", "The level (0/−2) lies inside r²SCAN's own conduction band, and would leave the gap if it moved with that edge to HSE06's. An electron that might trap itself beside it wasn't sought. Only the nearest neighbours are listed, so longer bonds may be left out. HSE06 often makes so wide a gap too narrow, by a few tenths of an eV or, in the widest, by over 2 eV, so levels may lie further from one edge or both than is given, and one just inside the true gap may be missed. The edges' error also passes into the formation energies of charged states, and of those with a shallow or localised carrier.", "The remaining notes are on the crystal's structure and ground state.", "An estimate puts this formula's other structure higher. It rests on a stored DFT result in our DFT code's r²SCAN+rVV10, shifted by a fit to the scale of our DFT code's r²SCAN. Only the shift depends on a structure that a learned potential relaxed."]}, "run_times": {"this_property": ["Our DFT code, r²SCAN single point (12 atoms, 72 k-points): 8 s on 4 vCPUs (AMD EPYC).", "Our DFT code, HSE06 single point with band energies (12 atoms, 64 k-points, bands at 2 k-points): 38 s on 16 vCPUs (AMD EPYC).", "Our DFT code, r²SCAN single point with band energies (12 atoms, 150 k-points, bands at 4 k-points): 11 s on 4 vCPUs (AMD EPYC).", "Our DFT code, r²SCAN DFPT Γ-point phonons, permittivity and Born charges with their ground state (12 atoms, 96 k-points, further k-points of its own for the field's response): 3.0 min on 4 vCPUs (Intel Xeon Platinum 8488C).", "pydefect, finite-size charge corrections, 27 runs: 2 to 4 s each on 4 vCPUs (AMD EPYC), summing to 68 s.", "Its runs, timed or not, include those on the perfect crystal, and any on an element, but not those behind its hull of competing phases."]}}